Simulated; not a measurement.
{"formula": "MgNb3O8", "space_group": "Cm", "property": "electronic permittivity and Born charges", "method": {"name": "HSE06 perturbation theory, with the ions held, on the structure from r²SCAN, in its magnetic order and averaged over that order's domains", "program": "dft", "known_error": "In our tests of HSE06 on 15 magnetic insulators, beside four in which it gave no value or didn't finish, the electronic permittivity was typically 6% from the measured one, and no crystal's mean error was much over 10%, except in two compounds of Eu, whose values were 20 and 51% too high, but no tested crystal had a moment on a 4d or 5d metal."}, "notes": ["The structure's stability wasn't tested in HSE06.", "The remaining notes are on the crystal's structure and ground state.", "r²SCAN can choose the wrong magnetic order, or give one to a crystal that really has none."], "caution": "Some of these results are doubtful; see the notes after them.", "structure": {"cell": {"a": 12.598, "b": 3.922, "c": 6.759, "beta": 106.79}, "sites": [["Mg", "2a", 0, 0, 0], ["Nb", "2a", 0.0941, 0, 0.5756], ["Nb", "2a", 0.301, 0, 0.0161], ["Nb", "2a", 0.3999, 0, 0.6035], ["O", "2a", 0.061, 0, 0.3036], ["O", "2a", 0.1474, 0, 0.9294], ["O", "2a", 0.2541, 0, 0.6559], ["O", "2a", 0.3394, 0, 0.3124], ["O", "2a", 0.4478, 0, 0.9309], ["O", "2a", 0.5684, 0, 0.6151], ["O", "2a", 0.8271, 0, 0.0106], ["O", "2a", 0.9385, 0, 0.6456]], "relaxed_in": "r²SCAN", "starting_structure": "a calculated one from the Alexandria database"}, "values": {"electronic_permittivity": null, "refractive_index": null, "principal_refractive_indices": null, "birefringence": null, "reflectance_below_the_gap": null, "electronic_polarisability_Å3_per_formula_unit": null, "electronic_permittivity_tensor": null, "born_charges_e": null}, "ground_state": {"method": "r²SCAN", "program": "dft", "energy_above_hull_meV_per_atom": 56, "magnetic_order": "antiferromagnetic"}, "notes_on_the_results": {"notes": ["The numbers that follow are only as calculated, and are too unsure to count as results. The response to a field didn't converge with the k-points of our usual mesh, and a run on a finer one gave no result.", "Electronic permittivity ε∞, with the ions held: 7.73 along b, and from 5.57 to 9.93 in the plane of a and c, with a mean of 7.74. Well below the gap and above the vibrations, the mean gives a refractive index of 2.783, and the birefringence is 0.791.", "Born charges in e, as means over directions, with their range over an element's sites: Mg +2.45, Nb +4.66 to +6.85, O −3.32 to −1.71.", "Where the gap without exact exchange is narrow or closed, as it is here, HSE06's electronic permittivity can be far off.", "The remaining notes are on the crystal's structure and ground state.", "In r²SCAN, a gap as narrow as this crystal's is often half the real one, or less."]}, "run_times": {"this_property": ["HSE06 single point (24 atoms, 36 k-points, spin-polarised): 94 s on 16 vCPUs (AMD EPYC).", "HSE06 DFPT permittivity and Born charges with their ground state (24 atoms, 36 k-points, spin-polarised): 71 min on 32 vCPUs (AMD EPYC).", "PBEsol+U single point, 3 runs (24 atoms, spin-polarised): from 11 s (36 k-points) to 29 s (140 k-points) on 16 vCPUs (AMD EPYC), summing to 52 s.", "PBEsol+U single point, 2 runs (24 atoms, 18 k-points, spin-polarised, light settings): 19 to 24 s each on 4 vCPUs (AMD EPYC).", "PBEsol+U search for the lowest filling of the orbitals, 2 runs (24 atoms, 12 k-points, spin-polarised, light settings): 26 to 78 s each on 4 vCPUs (AMD EPYC).", "PBEsol+U single point with band energies, 3 runs (24 atoms, 140 k-points, spin-polarised): from 43 s (bands at 15 k-points) to 1.8 min (bands at 198 k-points) on 16 vCPUs (AMD EPYC), summing to 3.3 min.", "HSE06 DFPT permittivity and Born charges with their ground state, unfinished (24 atoms, 120 k-points, spin-polarised): 20 h on 32 vCPUs (AMD EPYC).", "Together these used 679 vCPU-hours."]}}